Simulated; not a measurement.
{"formula": "Co3O3(PO4)", "space_group": "R3m", "property": "piezoelectric response", "method": {"name": "r²SCAN+U (U = 2.3 eV on Co), from the Berry phases and stresses of strained cells, the Born charges and the vibrations at Γ, at 0 K", "program": "dft", "known_error": "In our tests of r²SCAN on three crystals like wurtzite, d₃₃ was 2 to 20% from the measured one, and a soft crystal's coefficients, or those whose electrons' and atoms' parts largely cancel, can be much further off; none of those tests was on a magnet."}, "notes": ["The remaining notes are on the crystal's structure and ground state.", "In our tests on oxides, the gap in r²SCAN with a U missed measured ones by 0.5 eV on average, and was about as often too wide as too narrow.", "r²SCAN+U can choose the wrong magnetic order, or give one to a crystal that really has none."], "values": {"largest_longitudinal_e_C_per_m2": null, "largest_longitudinal_d_pC_per_N": null, "largest_shear_d_pC_per_N": null, "size_of_hydrostatic_d_pC_per_N": null, "largest_longitudinal_g_mV_m_per_N": null, "largest_thickness_coupling_k2_percent": null, "largest_shear_thickness_coupling_k2_percent": null, "largest_clamped_film_e31f_C_per_m2": null, "largest_harvesting_figure_GPa": null, "e_C_per_m2": null, "d_pC_per_N": null}, "structure": {"cell": {"a": 7.869, "c": 6.85}, "sites": [["Co", "9b", 0.1313, 0.8687, 0], ["P", "3a", 0, 0, 0.6018], ["O", "3a", 0, 0, 0.8346], ["O", "9b", 0.2097, 0.7903, 0.7883], ["O", "9b", 0.2258, 0.7742, 0.211]], "relaxed_in": "r²SCAN+U (U = 2.3 eV on Co)", "starting_structure": "a calculated one from the Open Quantum Materials Database"}, "ground_state": {"method": "r²SCAN+U", "program": "dft", "energy_above_hull_meV_per_atom": 69, "magnetic_order": "antiferromagnetic", "kind_of_order_is_decided_in_this_method": false}, "notes_on_the_results": {"notes": ["No reliable coefficients were found. A vibration at Γ is imaginary, at 71i cm⁻¹, so in r²SCAN+U the crystal would distort, unless zero-point motion or heat holds it. The response to a strain is given only at a minimum. That vibration's kinetic energy is 83% O and 17% Co. Moving the atoms along the vibration at 71i cm⁻¹ would lower the space group to R3."]}, "run_times": {"this_property": ["r²SCAN+U finite-difference Γ-point phonons with their ground state (22 atoms, 72 k-points, spin-polarised): 7.1 min on 16 vCPUs (Intel Xeon).", "r²SCAN+U single point with Berry-phase polarisation, 17 runs (22 atoms, 5×5×5 k-mesh, spin-polarised): 7 to 83 s each on 16 vCPUs, summing to 9.7 min.", "HSE06 single point (22 atoms, 3×3×3 k-mesh, spin-polarised): 2.5 min on 16 vCPUs (Intel Xeon).", "HSE06 DFPT permittivity and Born charges with their ground state (22 atoms, 3×3×3 k-mesh, further k-points of its own for the field's response, spin-polarised): 5.1 min on 32 vCPUs (Intel Xeon).", "Together these used 7.9 vCPU-hours."]}}